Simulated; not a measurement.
{"series": "Wet etching by HF, with 3 further water molecules: Si–Cl, with OH or Cl on the centre", "what_changes": "the number of Cl groups on the centre", "about": "These values are gathered from the members' own records, and the series may have further members that aren't given here. A pair of members is compared in the methods that have both. The methods disagree on it if two put it in opposite orders, each by more than any stated margin, and it's otherwise too close to tell if one is within that margin. Signs are counted likewise. A percentage is null where the mean size is within the margin. Agreement between methods doesn't show that they're right.", "quantities": [{"quantity": "the free-energy barrier at 25 °C, in kJ/mol, as the largest rise from the separate reactants, their complex or an intermediate", "methods_and_checks": ["Each cluster is a free molecule, whose name gives the bond that breaks after a dash, or as atoms 1 and 2 of its SMILES, and one step's rate isn't a film's etch rate. The functionals' values are def2-TZVPD single points by PySCF 2.15.1, in SMD water unless another continuum is named, on B3LYP-D4's structures, which a learned potential proposed, and with B3LYP-D4's vibrations. Any CCSD(T) is Psi4 1.11's DLPNO, with MP2's correction to the basis limit and ωB97M-V's solvation. The separate reactants are the cluster alone, and the etchant with its waters, each at 1 mol/L but for water, which is pure. Every method's barrier is along the path whose top is the lowest found by ωB97M-V, though it may start from a minimum beside that path, and every method's highest free energy is on that same path, which needn't be the lowest by the other methods. These calculations missed their check against measurements. ωB97M-V's barriers are 13 kJ/mol (17%) off on average for molecules in water, and order 49 of 53 clearly different pairs rightly, but its differences are about as far off as the measured ones are large. Against films' etch rates it's 27 kJ/mol (30%) off for Si, Ge and their compounds, and 44 (54%) too low for metals' oxides. It orders only 24 of 35 clear pairs of films rightly, and wrongly makes nitride faster than silica in dilute HF, and Ge slower than Si in H₂O₂."], "members": [{"member": "Si(OH)₃–Cl", "note": "Direct.", "ωB97M-V": 46.1, "PBE0-D3(BJ)": 49.0, "r²SCAN-D4": 41.0, "LC-ωPBE-D3(BJ)": 49.9, "CCSD(T)": 54.1, "ωB97M-V in C-PCM": 50.7}, {"member": "SiCl(OH)₂–Cl", "note": "Associative.", "ωB97M-V": 44.7, "PBE0-D3(BJ)": 47.0, "r²SCAN-D4": 41.2, "LC-ωPBE-D3(BJ)": 46.9, "CCSD(T)": 54.2, "ωB97M-V in C-PCM": 48.9}, {"member": "SiCl₂(OH)–Cl", "note": "Associative.", "ωB97M-V": 45.2, "PBE0-D3(BJ)": 48.7, "r²SCAN-D4": 41.7, "LC-ωPBE-D3(BJ)": 49.7, "CCSD(T)": 54.6, "ωB97M-V in C-PCM": 49.7}, {"member": "SiCl₃–Cl", "note": "Associative.", "ωB97M-V": 58.1, "PBE0-D3(BJ)": 61.9, "r²SCAN-D4": 53.9, "LC-ωPBE-D3(BJ)": 61.8, "CCSD(T)": 68.9, "ωB97M-V in C-PCM": 67.2}], "agreement": {"margin": 4.0, "all methods": {"on_each_member's_sign": {"agree": 4, "disagree": 0}, "on_each_pair's_order": {"agree": 3, "disagree": 0, "too_close_to_tell": 3}}, "PBE0-D3(BJ) against ωB97M-V": {"on_each_member's_sign": {"agree": 4, "disagree": 0}, "on_each_pair's_order": {"agree": 3, "disagree": 0, "too_close_to_tell": 3}, "mean_difference": 3.12, "mean_absolute_difference_as_percent_of_the_mean_size": 6.4, "mean_absolute_difference_in_changes_between_members_as_percent_of_their_mean_size": 12.4}, "r²SCAN-D4 against ωB97M-V": {"on_each_member's_sign": {"agree": 4, "disagree": 0}, "on_each_pair's_order": {"agree": 3, "disagree": 0, "too_close_to_tell": 3}, "mean_difference": -4.08, "mean_absolute_difference_as_percent_of_the_mean_size": 8.4, "mean_absolute_difference_in_changes_between_members_as_percent_of_their_mean_size": 13.4}, "LC-ωPBE-D3(BJ) against ωB97M-V": {"on_each_member's_sign": {"agree": 4, "disagree": 0}, "on_each_pair's_order": {"agree": 3, "disagree": 0, "too_close_to_tell": 3}, "mean_difference": 3.55, "mean_absolute_difference_as_percent_of_the_mean_size": 7.3, "mean_absolute_difference_in_changes_between_members_as_percent_of_their_mean_size": 17.0}, "CCSD(T) against ωB97M-V": {"on_each_member's_sign": {"agree": 4, "disagree": 0}, "on_each_pair's_order": {"agree": 3, "disagree": 0, "too_close_to_tell": 3}, "mean_difference": 9.43, "mean_absolute_difference_as_percent_of_the_mean_size": 19.4, "mean_absolute_difference_in_changes_between_members_as_percent_of_their_mean_size": 20.7}, "ωB97M-V in C-PCM against ωB97M-V": {"on_each_member's_sign": {"agree": 4, "disagree": 0}, "on_each_pair's_order": {"agree": 3, "disagree": 0, "too_close_to_tell": 3}, "mean_difference": 5.6, "mean_absolute_difference_as_percent_of_the_mean_size": 11.5, "mean_absolute_difference_in_changes_between_members_as_percent_of_their_mean_size": 36.0}}}, {"quantity": "the path's highest free energy above the separate reactants at 25 °C, in kJ/mol", "methods_and_checks": ["Each cluster is a free molecule, whose name gives the bond that breaks after a dash, or as atoms 1 and 2 of its SMILES, and one step's rate isn't a film's etch rate. The functionals' values are def2-TZVPD single points by PySCF 2.15.1, in SMD water unless another continuum is named, on B3LYP-D4's structures, which a learned potential proposed, and with B3LYP-D4's vibrations. Any CCSD(T) is Psi4 1.11's DLPNO, with MP2's correction to the basis limit and ωB97M-V's solvation. The separate reactants are the cluster alone, and the etchant with its waters, each at 1 mol/L but for water, which is pure. Every method's barrier is along the path whose top is the lowest found by ωB97M-V, though it may start from a minimum beside that path, and every method's highest free energy is on that same path, which needn't be the lowest by the other methods. These calculations missed their check against measurements. ωB97M-V's barriers are 13 kJ/mol (17%) off on average for molecules in water, and order 49 of 53 clearly different pairs rightly, but its differences are about as far off as the measured ones are large. Against films' etch rates it's 27 kJ/mol (30%) off for Si, Ge and their compounds, and 44 (54%) too low for metals' oxides. It orders only 24 of 35 clear pairs of films rightly, and wrongly makes nitride faster than silica in dilute HF, and Ge slower than Si in H₂O₂."], "members": [{"member": "Si(OH)₃–Cl", "ωB97M-V": 46.1, "PBE0-D3(BJ)": 49.0, "r²SCAN-D4": 41.0, "LC-ωPBE-D3(BJ)": 49.9, "CCSD(T)": 54.1, "ωB97M-V in C-PCM": 50.7}, {"member": "SiCl(OH)₂–Cl", "ωB97M-V": 44.7, "PBE0-D3(BJ)": 47.0, "r²SCAN-D4": 41.2, "LC-ωPBE-D3(BJ)": 46.9, "CCSD(T)": 54.2, "ωB97M-V in C-PCM": 48.9}, {"member": "SiCl₂(OH)–Cl", "ωB97M-V": 45.2, "PBE0-D3(BJ)": 48.7, "r²SCAN-D4": 41.7, "LC-ωPBE-D3(BJ)": 49.7, "CCSD(T)": 54.6, "ωB97M-V in C-PCM": 49.7}, {"member": "SiCl₃–Cl", "ωB97M-V": 58.1, "PBE0-D3(BJ)": 61.9, "r²SCAN-D4": 53.9, "LC-ωPBE-D3(BJ)": 61.8, "CCSD(T)": 68.9, "ωB97M-V in C-PCM": 67.2}], "agreement": {"margin": 4.0, "all methods": {"on_each_member's_sign": {"agree": 4, "disagree": 0}, "on_each_pair's_order": {"agree": 3, "disagree": 0, "too_close_to_tell": 3}}, "PBE0-D3(BJ) against ωB97M-V": {"on_each_member's_sign": {"agree": 4, "disagree": 0}, "on_each_pair's_order": {"agree": 3, "disagree": 0, "too_close_to_tell": 3}, "mean_difference": 3.12, "mean_absolute_difference_as_percent_of_the_mean_size": 6.4, "mean_absolute_difference_in_changes_between_members_as_percent_of_their_mean_size": 12.4}, "r²SCAN-D4 against ωB97M-V": {"on_each_member's_sign": {"agree": 4, "disagree": 0}, "on_each_pair's_order": {"agree": 3, "disagree": 0, "too_close_to_tell": 3}, "mean_difference": -4.08, "mean_absolute_difference_as_percent_of_the_mean_size": 8.4, "mean_absolute_difference_in_changes_between_members_as_percent_of_their_mean_size": 13.4}, "LC-ωPBE-D3(BJ) against ωB97M-V": {"on_each_member's_sign": {"agree": 4, "disagree": 0}, "on_each_pair's_order": {"agree": 3, "disagree": 0, "too_close_to_tell": 3}, "mean_difference": 3.55, "mean_absolute_difference_as_percent_of_the_mean_size": 7.3, "mean_absolute_difference_in_changes_between_members_as_percent_of_their_mean_size": 17.0}, "CCSD(T) against ωB97M-V": {"on_each_member's_sign": {"agree": 4, "disagree": 0}, "on_each_pair's_order": {"agree": 3, "disagree": 0, "too_close_to_tell": 3}, "mean_difference": 9.43, "mean_absolute_difference_as_percent_of_the_mean_size": 19.4, "mean_absolute_difference_in_changes_between_members_as_percent_of_their_mean_size": 20.7}, "ωB97M-V in C-PCM against ωB97M-V": {"on_each_member's_sign": {"agree": 4, "disagree": 0}, "on_each_pair's_order": {"agree": 3, "disagree": 0, "too_close_to_tell": 3}, "mean_difference": 5.6, "mean_absolute_difference_as_percent_of_the_mean_size": 11.5, "mean_absolute_difference_in_changes_between_members_as_percent_of_their_mean_size": 36.0}}}, {"quantity": "the free energy of the whole reaction with the neutral reagent, between separate molecules with no explicit water at 25 °C, in kJ/mol", "methods_and_checks": ["Each cluster is a free molecule, whose name gives the bond that breaks after a dash, or as atoms 1 and 2 of its SMILES, and one step's rate isn't a film's etch rate. The functionals' values are def2-TZVPD single points by PySCF 2.15.1, in SMD water unless another continuum is named, on B3LYP-D4's structures, which a learned potential proposed, and with B3LYP-D4's vibrations. Any CCSD(T) is Psi4 1.11's DLPNO, with MP2's correction to the basis limit and ωB97M-V's solvation. The separate reactants are the cluster alone, and the etchant with its waters, each at 1 mol/L but for water, which is pure.", "Against eight measured equilibria, ωB97M-V's net reactions are 28 kJ/mol (109%) too favourable for the four in which HF replaces a borate's OH, and 6 (47%) off on average for the rest.", "Against the NBS tables (Wagman et al., J. Phys. Chem. Ref. Data 11, Suppl. 2, 1982), ωB97M-V in SMD hydrates a lone HF 14 kJ/mol (43%) too weakly, and a water 4 kJ/mol (16%) too strongly, which by itself makes the side with HF too high."], "members": [{"member": "Si(OH)₃–Cl", "ωB97M-V": -43.9, "PBE0-D3(BJ)": -37.5, "r²SCAN-D4": -45.6, "LC-ωPBE-D3(BJ)": -41.1, "CCSD(T)": -45.4, "ωB97M-V in C-PCM": -47.0}, {"member": "SiCl(OH)₂–Cl", "ωB97M-V": -44.6, "PBE0-D3(BJ)": -37.6, "r²SCAN-D4": -46.5, "LC-ωPBE-D3(BJ)": -41.6, "CCSD(T)": -45.1, "ωB97M-V in C-PCM": -48.2}, {"member": "SiCl₂(OH)–Cl", "ωB97M-V": -43.6, "PBE0-D3(BJ)": -36.7, "r²SCAN-D4": -46.9, "LC-ωPBE-D3(BJ)": -40.3, "CCSD(T)": -43.5, "ωB97M-V in C-PCM": -47.2}, {"member": "SiCl₃–Cl", "ωB97M-V": -41.9, "PBE0-D3(BJ)": -33.9, "r²SCAN-D4": -44.8, "LC-ωPBE-D3(BJ)": -38.5, "CCSD(T)": -40.9, "ωB97M-V in C-PCM": -45.4}], "agreement": {"margin": 4.0, "all methods": {"on_each_member's_sign": {"agree": 4, "disagree": 0}, "on_each_pair's_order": {"agree": 0, "disagree": 0, "too_close_to_tell": 6}}, "PBE0-D3(BJ) against ωB97M-V": {"on_each_member's_sign": {"agree": 4, "disagree": 0}, "on_each_pair's_order": {"agree": 0, "disagree": 0, "too_close_to_tell": 6}, "mean_difference": 7.07, "mean_absolute_difference_as_percent_of_the_mean_size": 16.3, "mean_absolute_difference_in_changes_between_members_as_percent_of_their_mean_size": null}, "r²SCAN-D4 against ωB97M-V": {"on_each_member's_sign": {"agree": 4, "disagree": 0}, "on_each_pair's_order": {"agree": 0, "disagree": 0, "too_close_to_tell": 6}, "mean_difference": -2.45, "mean_absolute_difference_as_percent_of_the_mean_size": 5.6, "mean_absolute_difference_in_changes_between_members_as_percent_of_their_mean_size": null}, "LC-ωPBE-D3(BJ) against ωB97M-V": {"on_each_member's_sign": {"agree": 4, "disagree": 0}, "on_each_pair's_order": {"agree": 0, "disagree": 0, "too_close_to_tell": 6}, "mean_difference": 3.12, "mean_absolute_difference_as_percent_of_the_mean_size": 7.2, "mean_absolute_difference_in_changes_between_members_as_percent_of_their_mean_size": null}, "CCSD(T) against ωB97M-V": {"on_each_member's_sign": {"agree": 4, "disagree": 0}, "on_each_pair's_order": {"agree": 0, "disagree": 0, "too_close_to_tell": 6}, "mean_difference": -0.225, "mean_absolute_difference_as_percent_of_the_mean_size": 1.8, "mean_absolute_difference_in_changes_between_members_as_percent_of_their_mean_size": null}, "ωB97M-V in C-PCM against ωB97M-V": {"on_each_member's_sign": {"agree": 4, "disagree": 0}, "on_each_pair's_order": {"agree": 0, "disagree": 0, "too_close_to_tell": 6}, "mean_difference": -3.45, "mean_absolute_difference_as_percent_of_the_mean_size": 7.9, "mean_absolute_difference_in_changes_between_members_as_percent_of_their_mean_size": null}}}]}